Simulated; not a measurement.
{"formula": "Zr3Fe7B2", "space_group": "R-3m", "property": "magnetic ground state among collinear orders", "method": {"name": "r²SCAN", "program": "dft", "known_error": "On metals of V to Ni other than oxides and halides in our tests, it told rightly whether a magnet has a net moment or is an antiferromagnet in 82 of 96, made strong magnets' net moments 14% too large on average, and gave moments to 13 of 22 that have no magnetic order. Its competing phases and elements may have used any of our builds. Put on one zero, their energies agreed within 0.13 meV per atom in nine of ten, but about one magnetic run in fifty ended in another state."}, "notes": ["The moments are spins alone, and a site's is that within a sphere whose radius is about 0.4 of its atom's shortest bond.", "A label such as Zr2 counts that element's sites, in the structure's order.", "r²SCAN puts the magnetic metals Cr, Fe and Co too low in energy beside many of their compounds, so one that has been made can seem unstable, most of all where that element is among its competing phases.", "Plain r²SCAN's moments in the antiferromagnetic metals that we tested were about right where the measured ones are large, but 1 to 2 μB too high where those are about 2 μB or less. Plain r²SCAN also gives moments, small or large, to many metals that have no magnetic order."], "caution": "Some of these results are doubtful; see the notes after them.", "structure": {"cell": {"a": 4.997, "c": 21.504}, "sites": [["Zr", "3a", 0, 0, 0], ["Zr", "6c", 0, 0, 0.1431], ["Fe", "3b", 0, 0, 0.5], ["Fe", "18h", 0.1672, 0.8328, 0.4053], ["B", "6c", 0, 0, 0.3325]], "relaxed_in": "r²SCAN", "starting_structure": "a calculated one from the Alexandria database"}, "values": {"magnetic_order": "antiferromagnetic", "kind_of_order_is_decided_in_this_method": true, "net_moment_μB_per_formula_unit": 0.0, "site_moments_μB": {"Zr2": [0.62, -0.62], "Fe1": [2.66, -2.66], "Fe2": [2.3, -2.3]}, "list_of_orders": [{"order": "the ground state's order (spins opposed in none of the Fe2–Fe2 pairs at 2.48 Å, none at 2.50 Å, none of the Fe1–Fe2 pairs at 2.50 Å and all of the Fe2–Fe2 pairs at 3.10 Å)", "energy_meV_per_magnetic_atom": -35}, {"order": "parallel spins on Fe1 and Fe2 with Zr2 opposed", "energy_meV_per_magnetic_atom": 0}, {"order": "spins opposed in none of the Fe2–Fe2 pairs at 2.48 Å, none at 2.50 Å, half of the Fe1–Fe2 pairs at 2.50 Å and all of the Fe2–Fe2 pairs at 3.10 Å", "energy_meV_per_magnetic_atom": 35}]}, "ground_state": {"method": "r²SCAN", "program": "dft", "energy_above_hull_meV_per_atom": 110}, "notes_on_the_results": {"notes": ["By their coarse meshes of k-points, the list's energies can be several meV off.", "Spins are parallel out to 2.51 Å, and opposed in all of the Fe2–Fe2 pairs at 3.10 Å and in all at 3.98 Å. The spins form (001) layers 2.0 to 3.1 Å apart, three up and three down.", "This is the lowest state found from 24 collinear starts. The list's distances and energies, per Fe, are from rougher runs with fewer k-points, on the structure relaxed from parallel spins. With the two compared states relaxed and with the full k-points, this state lies 36 meV per Fe below the state whose large Fe spins are parallel. The list leaves out further states, from +87 up."]}}